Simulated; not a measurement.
{"material": "Nb₃Ir on In₂AsP(001)", "family": "metallic compounds on III–V and II–VI semiconductors", "design": {"semiconductor": "In2AsP", "face": "(001)", "contact": "Nb3Ir"}, "name": "Nb₃Ir on In₂AsP(001)", "semiconductor": "In2AsP", "semiconductor_face": "(001)", "contact": "Nb3Ir", "contact_structure": "relaxed from COD 4124664", "contact_space_group": "Pm-3n", "spin": "none, so any magnetic order is left out", "terminating_element": null, "segregated_element": null, "method": "Periodic cells of alternating semiconductor and contact, each with two interfaces and its own orientation of the contact, which takes the strain. The learned potential PET-MAD chose each cell's endings and arrangement. Our DFT code then relaxed all but the semiconductor's middle in r²SCAN (with that build's own PAW datasets, at 570 eV). That build's own runs of the bulk crystals set its energies and levels against tables of the crystals' lattices, energies of formation and HSE06 band edges. Those tables and the comparison with measurements were made beforehand, with older builds of our DFT code. A barrier joins r²SCAN's Fermi level to the bulk's HSE06 band edges through the electrostatic potential in that middle, with spin–orbit coupling in the valence edge. It and the interface energy are means of the cell's two interfaces. The interface energy is against the bulk semiconductor and the strained contact, whose strain energy is the learned potential's, at the chemical potentials given, which are in the middle of any range that is left free, and against the pure element for any added atoms. That with no reservoir has each cell at the potentials that favour it least, of those that the two crystals allow with the difference between the two mixed elements held as given. A relaxation has settled once its forces are under 0.12 eV/Å and the next step promises under 0.03 eV, or once they are under 0.35 eV/Å and two steps have gained under 0.03 eV.", "check_against_measurements": {"summary": "This method failed its comparison with measurements on such contacts. Against 47 published barriers of cleanly laid contacts on III–V crystals, nearly all pure metals and two on an antimony-covered face, it was 0.30 eV off (root mean square), and 0.19 eV too low on average. The difference between two contacts on one crystal was 0.22 eV off, which is worse than the 0.17 eV of predicting none, though the difference between two semiconductors under one metal did beat that. These compounds, the ordered alloys and interface energies are unchecked. So these values are this method's, and aren't known to be a real contact's.", "properties": {}}, "notes": ["with one cell, the barrier is that of the arrangement found, and another search could give a different one", "arsenic's chemical potential is against its layers as r²SCAN relaxed them, which lie much further apart than in grey arsenic", "every interface is clean and at 0 K; the search lets the outer 3 to 4 Å of each crystal mix, which for a reactive metal can take up most or all of the contact, as that may be only 11 Å thick", "the search is short and can miss the lowest arrangement, and the barriers have no image lowering or band bending", "the k-mesh is shifted to leave out the zone's centre, so states at a band's very edge aren't sampled; a negative barrier means that the Fermi level lies in the band, and its size is rough", "VASP supplied the band edges' small steps from the k-mesh to the true extrema, and the spin–orbit shift", "the two mixed elements' chemical potentials differ as the energies of formation of InAs and InP do, or as nearly as the contact allows", "In₂AsP is an ordered crystal, which stands for the alloy with equal parts"], "caution": "Some of these results are doubtful; see the notes after them.", "electron_barrier_eV": 0.01, "hole_barrier_eV": 0.74, "hse06_band_gap_eV": 0.75, "interface_energy_J_per_m2": 0.39, "interface_energy_with_no_reservoir_J_per_m2": 1.02, "values_are": "means over the cells", "cells_without_a_result": 0, "barrier_standard_error_eV": 0.17, "barrier_standard_error_is": "from the difference between a cell's two interfaces", "chemical_potentials_against_the_elements_eV": {"In": -0.37, "As": -0.39, "P": -0.37, "Nb": -0.33, "Ir": -0.98}, "cells": [{"contact_face": "(110)", "contact_strains_percent": [1.0, -4.7], "area_angstrom2": 108.3, "formula": "As30In54Ir18Nb72P31", "electron_barrier_eV": 0.01, "hole_barrier_eV": 0.74, "interface_energy_J_per_m2": 0.39, "rough_electron_barriers_at_the_semiconductors_upper_and_lower_faces_from_the_field_in_its_middle_eV": [-0.15, 0.18], "k_mesh": [4, 2, 1], "largest_force_eV_per_angstrom": 0.056, "relaxation_settled": true, "thickest_mixed_layer_angstrom": 0.0, "contact_atoms": 90, "contact_atoms_over_3.6_angstrom_from_the_semiconductors": 54, "structure_from_the_learned_potential": {"lattice_angstrom": [[-0.0, 8.496, 0.0], [-12.742, 0.0, 0.0], [4.286, 4.163, 42.506]], "species": ["Ir", "Ir", "Ir", "Ir", "Ir", "Ir", "Nb", "Nb", "Nb", "Nb", "Nb", "Nb", "Nb", "Nb", "Nb", "Nb", "Nb", "Nb", "Nb", "Nb", "Nb", "Nb", "Nb", "Nb", "P", "P", "P", "P", "P", "P", "P", "In", "In", "In", "In", "In", "In", "As", "As", "As", "As", "As", "As", "In", "In", "In", "In", "In", "In", "P", "P", "P", "P", "P", "P", "In", "In", "In", "In", "In", "In", "As", "As", "As", "As", "As", "As", "In", "In", "In", "In", "In", "In", "P", "P", "P", "P", "P", "P", "In", "In", "In", "In", "In", "In", "As", "As", "As", "As", "As", "As", "In", "In", "In", "In", "In", "In", "P", "P", "P", "P", "P", "P", "In", "In", "In", "In", "In", "In", "As", "As", "As", "As", "As", "As", "In", "In", "In", "In", "In", "In", "P", "P", "P", "P", "P", "P", "In", "In", "In", "In", "In", "In", "As", "As", "As", "As", "As", "As", "Nb", "Nb", "Nb", "Nb", "Nb", "Nb", "Nb", "Nb", "Nb", "Nb", "Nb", "Nb", "Nb", "Nb", "Nb", "Nb", "Nb", "Nb", "Ir", "Ir", "Ir", "Ir", "Ir", "Ir", "Nb", "Nb", "Nb", "Nb", "Nb", "Nb", "Nb", "Nb", "Nb", "Nb", "Nb", "Nb", "Nb", "Nb", "Nb", "Nb", "Nb", "Nb", "Ir", "Ir", "Ir", "Ir", "Ir", "Ir", "Nb", "Nb", "Nb", "Nb", "Nb", "Nb", "Nb", "Nb", "Nb", "Nb", "Nb", "Nb", "Nb", "Nb", "Nb", "Nb", "Nb", "Nb"], "cartesian_positions_angstrom": [[-8.56, 0.121, -17.688], [-8.54, 4.343, -17.676], [-0.046, 1.497, -17.635], [-4.302, 2.944, -17.621], [-0.087, 5.776, -17.611], [-4.273, 7.162, -17.578], [-6.988, 6.52, -16.833], [-10.104, 6.444, -16.825], [-5.861, 0.788, -16.807], [-1.605, 3.573, -16.763], [-11.242, 3.676, -16.784], [-2.752, 0.854, -16.746], [-8.546, 2.229, -15.82], [-6.424, 3.64, -15.778], [-10.661, 0.815, -15.781], [-0.028, 7.898, -15.712], [-4.315, 5.032, -15.589], [-2.187, 6.469, -15.567], [-12.267, 5.071, -14.814], [-9.046, 5.031, -14.809], [-8.08, 7.927, -14.807], [-4.866, 7.853, -14.784], [-3.856, 2.202, -14.639], [-0.392, 2.208, -14.623], [-6.608, 5.856, -14.452], [-2.113, 0.291, -14.419], [-2.022, 4.151, -14.404], [-10.62, 3.017, -14.417], [-6.453, 1.445, -14.418], [-10.594, 7.076, -14.408], [-3.623, 6.328, -13.328], [-4.257, 3.898, -12.206], [-12.698, 0.625, -12.163], [-8.551, 4.45, -12.081], [-8.426, 8.372, -12.04], [-4.14, 0.463, -12.012], [-0.105, 3.709, -11.957], [-6.379, 4.237, -10.588], [-10.62, 0.039, -10.572], [-2.001, 0.008, -10.538], [-10.676, 4.235, -10.492], [-6.296, 0.034, -10.47], [-2.214, 4.204, -10.479], [-10.646, 6.4, -8.968], [-10.612, 2.121, -8.93], [-6.35, 6.356, -8.972], [-6.377, 2.156, -8.942], [-2.121, 6.367, -8.984], [-2.124, 2.098, -8.932], [-8.495, 6.372, -7.501], [-8.495, 2.124, -7.501], [-4.247, 6.372, -7.501], [-4.247, 2.124, -7.501], [-0.0, 6.372, -7.501], [-0.0, 2.124, -7.501], [-8.495, 8.496, -6.048], [-8.495, 4.248, -6.048], [-4.247, 8.496, -6.048], [-4.247, 4.248, -6.048], [0.0, 0.0, -6.048], [-0.0, 4.248, -6.048], [-10.618, 8.496, -4.501], [-10.618, 4.248, -4.501], [-6.371, 8.496, -4.501], [-6.371, 4.248, -4.501], [-2.124, 8.496, -4.501], [-2.124, 4.248, -4.501], [-10.618, 6.372, -2.952], [-10.618, 2.124, -2.952], [-6.371, 6.372, -2.952], [-6.371, 2.124, -2.952], [-2.124, 6.372, -2.952], [-2.124, 2.124, -2.952], [-8.495, 6.372, -1.5], [-8.495, 2.124, -1.5], [-4.247, 6.372, -1.5], [-4.247, 2.124, -1.5], [-0.0, 6.372, -1.5], [-0.0, 2.124, -1.5], [-8.495, 8.496, -0.047], [-8.495, 4.248, -0.047], [-4.247, 8.496, -0.047], [-4.247, 4.248, -0.047], [0.0, 0.0, -0.047], [-0.0, 4.248, -0.047], [-10.618, 8.496, 1.5], [-10.618, 4.248, 1.5], [-6.371, 8.496, 1.5], [-6.371, 4.248, 1.5], [-2.124, 8.496, 1.5], [-2.124, 4.248, 1.5], [-10.618, 6.372, 3.048], [-10.618, 2.124, 3.048], [-6.371, 6.372, 3.048], [-6.371, 2.124, 3.048], [-2.124, 6.372, 3.048], [-2.124, 2.124, 3.048], [-8.495, 6.372, 4.501], [-8.495, 2.124, 4.501], [-4.247, 6.372, 4.501], [-4.247, 2.124, 4.501], [-0.0, 6.372, 4.501], [-0.0, 2.124, 4.501], [-8.495, 8.496, 5.954], [-8.495, 4.248, 5.954], [-4.247, 8.496, 5.954], [-4.247, 4.248, 5.954], [0.0, 0.0, 5.954], [-0.0, 4.248, 5.954], [-10.618, 8.496, 7.501], [-10.618, 4.248, 7.501], [-6.371, 8.496, 7.501], [-6.371, 4.248, 7.501], [-2.124, 8.496, 7.501], [-2.124, 4.248, 7.501], [-10.618, 6.371, 9.053], [-10.628, 2.124, 9.076], [-6.417, 6.388, 9.017], [-6.388, 2.116, 9.039], [-2.088, 6.356, 9.012], [-2.118, 2.134, 9.036], [-4.25, 6.371, 10.354], [-4.252, 2.125, 10.486], [-12.731, 6.253, 10.543], [-8.512, 6.465, 10.562], [-0.013, 2.181, 10.583], [-8.496, 2.039, 10.588], [-0.247, 8.464, 11.862], [-8.283, 4.246, 11.877], [-4.35, 4.288, 11.901], [-4.136, 8.458, 11.898], [-0.192, 4.279, 12.267], [-8.33, -0.042, 12.286], [-10.757, 0.017, 13.953], [-10.522, 4.278, 13.957], [-6.267, 7.016, 14.0], [-2.241, 5.757, 14.006], [-6.348, 2.853, 14.069], [-2.167, 1.431, 14.077], [-12.309, 2.216, 14.478], [-8.962, 2.077, 14.476], [-0.553, 7.773, 14.626], [-7.977, 5.01, 14.629], [-4.725, 4.902, 14.64], [-3.79, 7.872, 14.644], [-8.502, 7.819, 15.484], [-0.02, 4.965, 15.508], [-10.631, 6.394, 15.628], [-6.385, 0.717, 15.661], [-2.135, 3.566, 15.671], [-4.26, 2.14, 15.709], [-11.195, 0.788, 16.484], [-10.066, 3.493, 16.48], [-1.561, 0.697, 16.58], [-6.955, 3.583, 16.573], [-5.836, 6.364, 16.587], [-2.683, 6.415, 16.591], [-8.524, 1.425, 17.418], [0.003, 2.858, 17.425], [-8.528, 5.692, 17.446], [-12.739, 7.087, 17.452], [-4.251, 0.011, 17.489], [-4.274, 4.27, 17.488], [-6.954, 7.811, 18.356], [-2.668, 2.136, 18.397], [-11.183, 4.963, 18.34], [-10.085, 7.813, 18.341], [-5.859, 2.144, 18.393], [-1.577, 4.966, 18.365], [-4.26, 6.39, 19.303], [0.005, 0.72, 19.286], [-8.524, 3.561, 19.279], [-6.399, 4.981, 19.337], [-2.121, 7.8, 19.343], [-10.631, 2.142, 19.314], [-9.058, 6.392, 20.227], [-4.803, 0.715, 20.24], [-0.538, 3.545, 20.228], [-7.985, 0.734, 20.226], [-3.724, 3.565, 20.242], [-12.207, 6.383, 20.232], [-6.397, 2.854, 21.152], [-2.123, 5.672, 21.152], [-10.633, 0.016, 21.159], [-6.398, 7.106, 21.152], [-2.127, 1.427, 21.159], [-10.632, 4.265, 21.159], [-4.805, 4.969, 22.061], [-0.539, 7.795, 22.086], [-9.063, 2.147, 22.08], [-7.986, 4.98, 22.08], [-3.721, 7.807, 22.071], [-12.208, 2.13, 22.092], [-2.118, 3.548, 22.965], [-10.633, 6.386, 22.982], [-6.401, 0.733, 22.967], [-4.259, 2.141, 22.983], [0.002, 4.959, 23.014], [-8.524, 7.818, 23.003], [-6.951, 3.568, 23.941], [-2.689, 6.397, 23.92], [-11.203, 0.748, 23.998], [-5.847, 6.389, 23.93], [-1.56, 0.707, 23.963], [-10.077, 3.53, 23.987]]}, "structure_relaxed_in_r2scan": {"lattice_angstrom": [[0.0, 8.496, 0.0], [-12.742, 0.0, 0.0], [4.298, 4.182, 42.545]], "species": ["Ir", "Ir", "Ir", "Ir", "Ir", "Ir", "Nb", "Nb", "Nb", "Nb", "Nb", "Nb", "Nb", "Nb", "Nb", "Nb", "Nb", "Nb", "Nb", "Nb", "Nb", "Nb", "Nb", "Nb", "P", "P", "P", "P", "P", "P", "P", "In", "In", "In", "In", "In", "In", "As", "As", "As", "As", "As", "As", "In", "In", "In", "In", "In", "In", "P", "P", "P", "P", "P", "P", "In", "In", "In", "In", "In", "In", "As", "As", "As", "As", "As", "As", "In", "In", "In", "In", "In", "In", "P", "P", "P", "P", "P", "P", "In", "In", "In", "In", "In", "In", "As", "As", "As", "As", "As", "As", "In", "In", "In", "In", "In", "In", "P", "P", "P", "P", "P", "P", "In", "In", "In", "In", "In", "In", "As", "As", "As", "As", "As", "As", "In", "In", "In", "In", "In", "In", "P", "P", "P", "P", "P", "P", "In", "In", "In", "In", "In", "In", "As", "As", "As", "As", "As", "As", "Nb", "Nb", "Nb", "Nb", "Nb", "Nb", "Nb", "Nb", "Nb", "Nb", "Nb", "Nb", "Nb", "Nb", "Nb", "Nb", "Nb", "Nb", "Ir", "Ir", "Ir", "Ir", "Ir", "Ir", "Nb", "Nb", "Nb", "Nb", "Nb", "Nb", "Nb", "Nb", "Nb", "Nb", "Nb", "Nb", "Nb", "Nb", "Nb", "Nb", "Nb", "Nb", "Ir", "Ir", "Ir", "Ir", "Ir", "Ir", "Nb", "Nb", "Nb", "Nb", "Nb", "Nb", "Nb", "Nb", "Nb", "Nb", "Nb", "Nb", "Nb", "Nb", "Nb", "Nb", "Nb", "Nb"], "cartesian_positions_angstrom": [[-8.577, 0.088, -17.676], [-8.557, 4.328, -17.685], [-0.042, 1.485, -17.636], [-4.332, 2.913, -17.639], [-0.088, 5.748, -17.634], [-4.297, 7.163, -17.609], [-6.998, 6.492, -16.827], [-10.131, 6.427, -16.81], [-5.882, 0.761, -16.802], [-1.633, 3.542, -16.774], [-11.237, 3.66, -16.789], [-2.744, 0.843, -16.71], [-8.569, 2.214, -15.823], [-6.439, 3.635, -15.782], [-10.678, 0.792, -15.764], [-0.028, 7.859, -15.724], [-4.323, 5.021, -15.604], [-2.189, 6.442, -15.527], [-12.29, 5.06, -14.813], [-9.044, 5.013, -14.794], [-8.107, 7.921, -14.803], [-4.897, 7.845, -14.787], [-3.884, 2.202, -14.62], [-0.393, 2.192, -14.649], [-6.609, 5.848, -14.456], [-2.085, 0.284, -14.401], [-2.038, 4.125, -14.444], [-10.63, 3.008, -14.428], [-6.474, 1.443, -14.445], [-10.613, 7.054, -14.412], [-3.641, 6.303, -13.343], [-4.228, 3.888, -12.195], [-12.718, 0.734, -12.102], [-8.54, 4.494, -12.054], [-8.455, 8.347, -12.033], [-4.14, 0.474, -12.049], [-0.052, 3.89, -12.045], [-6.352, 4.25, -10.582], [-10.641, 0.017, -10.557], [-2.028, 0.006, -10.534], [-10.658, 4.226, -10.476], [-6.296, 0.041, -10.498], [-2.169, 4.21, -10.498], [-10.645, 6.379, -8.964], [-10.609, 2.105, -8.934], [-6.345, 6.375, -8.98], [-6.38, 2.157, -8.956], [-2.12, 6.359, -8.989], [-2.12, 2.101, -8.942], [-8.495, 6.372, -7.501], [-8.495, 2.124, -7.501], [-4.247, 6.372, -7.501], [-4.247, 2.124, -7.501], [0.0, 6.372, -7.501], [0.0, 2.124, -7.501], [-8.495, 8.496, -6.048], [-8.495, 4.248, -6.048], [-4.247, 8.496, -6.048], [-4.247, 4.248, -6.048], [0.0, 0.0, -6.048], [0.0, 4.248, -6.048], [-10.618, 8.496, -4.501], [-10.618, 4.248, -4.501], [-6.371, 8.496, -4.501], [-6.371, 4.248, -4.501], [-2.124, 8.496, -4.501], [-2.124, 4.248, -4.501], [-10.618, 6.372, -2.952], [-10.618, 2.124, -2.952], [-6.371, 6.372, -2.952], [-6.371, 2.124, -2.952], [-2.124, 6.372, -2.952], [-2.124, 2.124, -2.952], [-8.495, 6.372, -1.5], [-8.495, 2.124, -1.5], [-4.247, 6.372, -1.5], [-4.247, 2.124, -1.5], [0.0, 6.372, -1.5], [0.0, 2.124, -1.5], [-8.495, 8.496, -0.047], [-8.495, 4.248, -0.047], [-4.247, 8.496, -0.047], [-4.247, 4.248, -0.047], [0.0, 0.0, -0.047], [0.0, 4.248, -0.047], [-10.618, 8.496, 1.5], [-10.618, 4.248, 1.5], [-6.371, 8.496, 1.5], [-6.371, 4.248, 1.5], [-2.124, 8.496, 1.5], [-2.124, 4.248, 1.5], [-10.618, 6.372, 3.048], [-10.618, 2.124, 3.048], [-6.371, 6.372, 3.048], [-6.371, 2.124, 3.048], [-2.124, 6.372, 3.048], [-2.124, 2.124, 3.048], [-8.495, 6.372, 4.501], [-8.495, 2.124, 4.501], [-4.247, 6.372, 4.501], [-4.247, 2.124, 4.501], [0.0, 6.372, 4.501], [0.0, 2.124, 4.501], [-8.495, 8.496, 5.954], [-8.495, 4.248, 5.954], [-4.247, 8.496, 5.954], [-4.247, 4.248, 5.954], [0.0, 0.0, 5.954], [0.0, 4.248, 5.954], [-10.618, 8.496, 7.501], [-10.618, 4.248, 7.501], [-6.371, 8.496, 7.501], [-6.371, 4.248, 7.501], [-2.124, 8.496, 7.501], [-2.124, 4.248, 7.501], [-10.621, 6.372, 9.05], [-10.619, 2.123, 9.083], [-6.414, 6.39, 9.027], [-6.394, 2.12, 9.05], [-2.088, 6.354, 9.025], [-2.106, 2.128, 9.047], [-4.25, 6.371, 10.376], [-4.249, 2.125, 10.488], [-12.722, 6.191, 10.531], [-8.523, 6.547, 10.535], [-0.007, 2.099, 10.571], [-8.492, 2.138, 10.583], [-0.188, 8.374, 11.885], [-8.335, 4.364, 11.892], [-4.37, 4.28, 11.916], [-4.132, 8.463, 11.912], [-0.128, 4.19, 12.253], [-8.39, 0.046, 12.271], [-10.749, 0.036, 13.977], [-10.528, 4.249, 13.979], [-6.29, 7.0, 14.012], [-2.23, 5.772, 14.016], [-6.369, 2.84, 14.078], [-2.154, 1.44, 14.082], [-12.346, 2.254, 14.572], [-8.924, 2.032, 14.568], [-0.542, 7.79, 14.648], [-7.989, 4.986, 14.651], [-4.694, 4.882, 14.662], [-3.825, 7.89, 14.664], [-8.492, 7.802, 15.53], [-0.039, 4.977, 15.536], [-10.635, 6.389, 15.667], [-6.38, 0.706, 15.71], [-2.148, 3.576, 15.715], [-4.263, 2.139, 15.716], [-11.206, 0.779, 16.508], [-10.062, 3.502, 16.51], [-1.59, 0.694, 16.595], [-6.934, 3.588, 16.59], [-5.835, 6.363, 16.586], [-2.693, 6.412, 16.59], [-8.527, 1.438, 17.462], [-0.0, 2.84, 17.464], [-8.528, 5.692, 17.478], [-12.743, 7.083, 17.482], [-4.256, 0.005, 17.516], [-4.272, 4.274, 17.516], [-6.943, 7.794, 18.392], [-2.657, 2.129, 18.424], [-11.174, 4.944, 18.368], [-10.1, 7.83, 18.369], [-5.871, 2.15, 18.421], [-1.589, 4.982, 18.397], [-4.264, 6.389, 19.336], [-0.004, 0.716, 19.328], [-8.524, 3.564, 19.321], [-6.397, 4.979, 19.358], [-2.132, 7.799, 19.362], [-10.636, 2.14, 19.332], [-9.061, 6.396, 20.246], [-4.802, 0.72, 20.261], [-0.538, 3.555, 20.261], [-7.99, 0.726, 20.261], [-3.731, 3.562, 20.26], [-12.211, 6.375, 20.252], [-6.4, 2.861, 21.185], [-2.128, 5.675, 21.188], [-10.637, 0.016, 21.196], [-6.396, 7.097, 21.184], [-2.128, 1.422, 21.192], [-10.633, 4.261, 21.192], [-4.8, 4.967, 22.095], [-0.531, 7.796, 22.12], [-9.064, 2.145, 22.12], [-7.999, 4.976, 22.108], [-3.721, 7.812, 22.098], [-12.21, 2.131, 22.125], [-2.127, 3.554, 22.996], [-10.636, 6.383, 23.033], [-6.4, 0.728, 22.996], [-4.265, 2.142, 23.018], [-0.004, 4.959, 23.046], [-8.523, 7.812, 23.044], [-6.943, 3.554, 23.963], [-2.685, 6.388, 23.954], [-11.195, 0.745, 24.046], [-5.854, 6.391, 23.956], [-1.574, 0.723, 23.979], [-10.094, 3.545, 24.026]]}}], "notes_on_the_results": {"notes": ["in cell 1 the two interfaces together are rich in the semiconductor's anions, as the search could choose among a face's endings and add atoms; a real contact with fewer to draw on could have another barrier", "at electron barriers under 0.10 eV the Fermi level is inside r²SCAN's own conduction band, whose electrons may hold the barrier up", "the search could add or remove atoms at the chemical potentials given, as if from a reservoir, and the interface energy includes what that gained; had the two crystals been their only source, with pure elements left over or the alloy's proportions shifted, the same cells would give 1.02 J/m², or less if those elements reacted in turn", "along (001) this ordered alloy is a stack of pure planes, and the search tried only three of each face's four endings, so which parent compound's layer meets the contact, and a surplus of up to a plane, may come from that limit or from only a slight preference"]}, "run_times": ["structure search with the learned potential PET-MAD (205 atoms): 775 s on 16 vCPUs (Intel Xeon).", "r²SCAN relaxation of a contact's cell in our DFT code (205 atoms): 360 s on 60 vCPUs (AMD EPYC).", "r²SCAN single point of a contact's cell in our DFT code (205 atoms): 183 s on 60 vCPUs (AMD EPYC).", "r²SCAN single point of the bulk semiconductor in our DFT code (4 atoms): 8 s on 16 vCPUs (Intel Xeon).", "r²SCAN single points of the bulk references in our DFT code, 5 runs (1 to 8 atoms): 5 to 38 s each on 8 vCPUs (AMD EPYC, Intel Xeon).", "r²SCAN single points of the bulk references in our DFT code, 2 runs (1 to 2 atoms): 5 to 7 s each on 16 vCPUs (AMD EPYC)."]}